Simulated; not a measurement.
{"formula": "Zn3BeSe4", "space_group": "P-43m", "property": "point defect", "of": {"defect": "N on Se's site"}, "method": {"name": "r²SCAN supercell at one k-point, searched from several starting structures in PBEsol, corrected for its size, and set against HSE06's band edges", "program": "VASP 6.6.1, with our DFT code for the band edges and the permittivity, and pydefect 0.10.1 for the correction", "known_error": "Twenty-four acceptors' levels were 0.26 eV from measured ones on average, and mostly too deep; formation energies were 0.5 eV off for Schottky and Frenkel pairs, nearly all in halides, and a like calculation of neutral oxygen vacancies was 0.8 eV off."}, "notes": ["N₂ is taken as no richer than at 1000 K and 1 bar, and all else is at 0 K.", "The remaining notes are on the crystal's structure and ground state.", "The gap in r²SCAN is typically 20 to 30% too narrow, by our tests."], "caution": "Some of these results are doubtful; see the notes after them.", "values": {"host_band_gap_eV": 2.99, "stable_charges": [0, -1], "transition_levels": [{"charges": "0/-1", "above_valence_band_eV": 0.15, "below_conduction_band_eV": 2.84, "kind": "shallow acceptor"}], "formation_energy_with_fermi_level_at_valence_band_top_eV": {"+1": 4.01, "0": 3.49, "-1": 3.64}, "formation_energy_with_fermi_level_in_mid_gap_eV": 2.15, "growth_for_these_energies": {"favours_the_defect": "most", "chemical_potentials_from_elements_at_0_K_eV": {"N": -1.03, "Se": -0.53}, "in_equilibrium_with": ["the phases into which the crystal would decompose, in its place", "N₂ gas at 1000 K and 1 bar", "solid BeSe from the Materials Project", "solid Be₃N₂ from the Materials Project"]}}, "structure": {"cell": {"a": 5.54}, "sites": [["Zn", "3c", 0, 0.5, 0.5], ["Be", "1a", 0, 0, 0], ["Se", "4e", 0.2367, 0.2367, 0.2367]], "relaxed_in": "r²SCAN", "starting_structure": "a calculated one, made by putting other elements into a structure from the Materials Project or the Crystallography Open Database and relaxing it with the learned potential PET-OMat"}, "ground_state": {"method": "r²SCAN", "program": "our DFT code", "energy_above_hull_meV_per_atom": 17, "magnetic_order": "none"}, "notes_on_the_results": {"notes": ["Charges from +3 to −1 were calculated, in a supercell of 48 atoms whose images lie 9.6 Å apart. There, at one mean-value k-point, away from Γ, VASP relaxed 15 defect structures with PBEsol, and then, with r²SCAN, the best at each charge that the defect held. A relaxation stops, often at its first step in the second functional, once it is predicted to gain under 4 meV more in the first or 8 meV in the second, and that gain is counted. One that runs out of steps may have up to 50 meV left. The size correction (after Kumagai and Oba) uses a static permittivity of 9.0.", "Aligned by the mean electrostatic potential, HSE06's valence-band top lies 0.33 eV below r²SCAN's, and its conduction-band bottom 0.18 eV above r²SCAN's, whose gap is 2.48 eV with the supercell's settings. Unless it is said below, a deep level stays put while those edges move, so its depth changes by that edge's shift.", "The level (0/−1) is shallow: no deeper state of its hole was found by a search that began in PBEsol, and a hydrogen-like model with a calculated band mass of 0.92 free-electron masses binds it by roughly 0.15 eV. No positive state was found to be stable in the gap (though the crossing (+1/−1) lies only 0.18 eV inside the valence band).", "At a charge of −1, it has 1 Be at 1.65 Å and 3 Zn at 1.98 Å, where Se had 1 Be at 2.27 Å and 3 Zn at 2.44 Å.", "At a charge of +1 it or the atoms near it can rearrange, but the best such structure that was found misses being stable by 0.52 eV where it comes nearest: it has 1 Be at 1.67 Å, 1 Se at 2.02 Å and 2 Zn at 2.06 Å, where Se had 1 Be at 2.27 Å and 3 Zn at 2.44 Å (of which 1 Zn is now 3.98 Å away), and lies 1.0 Å off the site, and one Se atom has moved 0.8 Å towards the defect's site.", "These energies put the crystal 17 meV per atom above its competing phases of other formulas, which is within the functional's error, so it is taken as level with them, which narrows the chemical potentials' range or fixes them.", "With the Fermi level at the valence-band top, the formation energy is 5.67 eV at a charge of +3 and 4.70 eV at +2. By these runs those charges are never stable, and in a larger cell the defect may not keep them.", "Only the nearest neighbours are listed, so longer bonds may be left out. HSE06 often makes so wide a gap too narrow, by a few tenths of an eV or, in the widest, by over 2 eV, so levels may lie further from one edge or both than is given, and one just inside the true gap may be missed. The edges' error also passes into the formation energies of charged states, and of those with a shallow or localised carrier."]}, "run_times": {"this_property": ["Our DFT code, r²SCAN single point (8 atoms, 54 k-points): 6 s on 4 vCPUs (AMD EPYC).", "Our DFT code, HSE06 single point (8 atoms, 54 k-points): 13 s on 16 vCPUs (AMD EPYC).", "Our DFT code, r²SCAN single point with band energies (8 atoms, 108 k-points, bands at 4 k-points): 8 s on 4 vCPUs (AMD EPYC).", "Our DFT code, r²SCAN DFPT Γ-point phonons, permittivity and Born charges with their ground state (8 atoms, 5×5×5 k-mesh, further k-points of its own for the field's response): 22 s on 16 vCPUs (AMD EPYC).", "pydefect, finite-size charge corrections, 17 runs: 2 to 4 s each on 4 vCPUs (AMD EPYC), summing to 50 s.", "Its runs, timed or not, include those on the perfect crystal, and any on an element, but not those behind its hull of competing phases."]}}